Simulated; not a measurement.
{"material": "amorphous SiO₂/largely crystalline HfO₂ with an oxide layer of 75% Ce and 25% Sr", "family": "dipole layers between amorphous silica and largely crystalline hafnia", "design": {"dopant": "Sr", "codopant": "Ce", "share": 75}, "added_cations_1e14_per_cm2": {"Ce": 5.44, "Sr": 1.81}, "method": "Learned potentials made this structure. NEP89 quenched the two films, and PET-MAD relaxed them, and then, with every mass set to 25 u, melted the middle of the stack at 5000 K, held it at 3200 K for 4.5 ps, cooled it to 1400 K in 9 ps and then to 100 K, and relaxed it. r²SCAN at 500 eV (PAW, Γ point, dipole correction) then relaxed it for up to 12 steps, towards 0.12 eV/Å. Atoms tagged 0 stayed where the potentials put them, and those tagged 2 moved as one body. The undoped stacks' and crystalline oxides' values were calculated beforehand in the DFT code, with the same PAW files. A threshold shift is the vacuum step of a blank, which is the same stack with a layer of HfO₂, less this stack's.", "check_against_measurements": "This method missed its check: for six elements, differences between mean shifts were 0.32 V off, where 0.25 was allowed and predicting no change gives 0.44. That supports a large change's direction, and not its size. The other quantities are unchecked. No measured shift was compared for Ce. Measured with Sr alone, in other stacks: the most negative of five caps of unknown dose (Kirsch et al., Applied Physics Letters, 2008), whose shifts were 0.25 to 0.6 V in size (Sivasubramani et al., VLSI Symposium 2007).", "limits": "There is no silicon channel, gate metal or fixed charge, and the layer was put at the interface by hand. The potentials have no explicit long-range electrostatics. PET-MAD's energies favour large dipoles more than r²SCAN's do, so it probably exaggerates differences between layers. The slab's free faces can set its gap. The melt's height is fixed by an assumed volume for each oxide, which the added thickness mostly repeats.", "note": "This is one small glass. Its step scatters from glass to glass by 0.6 to 1.2 V, depending on the layer, so only the mean of many is a prediction. A state's shares are as the DFT code divides it among the atoms, and another division would give other shares.", "zero_of_the_shifts": "The blank only adds HfO₂ to HfO₂, which should shift nothing, yet its vacuum step lies 0.26 ± 0.05 V from that of the stack with no layer, for an unknown cause. So the zero of these shifts is unsure by about that much, and those from the blank were mostly more negative than the measured ones.", "threshold_shift_of_all_cells_V": {"mean": -0.599, "standard_error": 0.063, "cells": 122, "mean_from_the_stack_with_no_layer": -0.347}, "r2SCAN": {"vacuum_step_hafnia_less_silica_eV": -0.657, "slab_gap_eV": 1.439, "highest_filled_state_shares": {"O": 0.96, "Si": 0.0, "Hf": 0.04, "Ce": 0.0, "Sr": 0.0}, "lowest_empty_state_shares": {"O": 0.03, "Si": 0.0, "Hf": 0.0, "Ce": 0.97, "Sr": 0.0}, "threshold_shift_V": -1.197, "largest_force_left_eV_per_angstrom": 0.082, "dopants": {"Ce": {"effective_coordination_number": 5.26, "oxygen_bond_angstrom": 2.241, "share_of_its_oxygens_on_Si": 0.36, "share_of_its_oxygens_on_Hf": 0.64}, "Sr": {"effective_coordination_number": 6.63, "oxygen_bond_angstrom": 2.598, "share_of_its_oxygens_on_Si": 0.47, "share_of_its_oxygens_on_Hf": 0.73}}, "Si_O_Si_bridges": 42, "oxygens_on_one_Si": 12, "O_O_bonds": 0}, "structure_from_the_learned_potentials": {"cell_angstrom": [10.5, 10.5, 29.0], "elements": "O O O O O O O O O O Si O O Si O Si O Si Si Si O O Si O Si Si O O O O O O O O O Si Si Si Si O O O O Si Si Si Si O O O O O O Si O Si Si Si O Si Si O O O Si O O O O O O O Hf O O Hf O O O Hf Hf O Hf O Hf Hf Hf Hf O Hf O O Hf O O O Hf Hf Hf O O O O O O O O O O O O Hf Hf O Hf Hf O O O Hf O O Hf O O O O O Hf O O O O O O Hf O O Hf O O O O Hf Ce O Sr O O Sr Ce O O Ce O O O Ce O O O O Ce O O Ce", "tags": "0000001010011001100101110011100000010111111100110101001010111010101111111112112222111122112121221122222111122212112212111111212121221221221122221111111111111111111111", "positions_angstrom": [[5.554, 1.892, 6.025], [6.562, 4.452, 5.516], [10.26, 9.547, 7.462], [0.335, 1.472, 8.581], [4.855, 10.169, 7.389], [3.696, 0.195, 5.048], [10.163, 6.301, 10.083], [0.95, 10.071, 5.135], [1.829, 0.223, 11.83], [6.982, 8.707, 7.49], [5.445, 3.518, 6.319], [0.228, 9.107, 14.356], [4.308, 0.999, 11.307], [2.313, 3.588, 5.952], [0.058, 5.784, 7.728], [3.472, 7.505, 9.477], [4.116, 4.074, 10.23], [0.138, 5.9, 6.113], [1.889, 1.726, 8.184], [3.04, 7.516, 15.76], [4.656, 7.613, 8.294], [3.077, 8.94, 10.162], [9.435, 3.236, 12.638], [8.214, 4.342, 9.668], [2.177, 0.62, 5.508], [10.296, 10.442, 8.79], [5.338, 5.121, 12.359], [2.426, 2.886, 11.802], [9.99, 4.364, 11.648], [8.821, 9.131, 5.431], [3.919, 3.954, 5.861], [5.776, 3.847, 7.909], [0.394, 7.495, 5.763], [2.238, 0.575, 7.117], [6.264, 9.827, 5.249], [5.544, 10.471, 11.093], [7.304, 8.705, 5.876], [2.983, 1.354, 12.162], [0.877, 5.836, 9.121], [2.461, 10.463, 17.956], [8.892, 0.173, 9.62], [8.07, 6.148, 11.745], [3.929, 6.621, 10.732], [2.668, 3.43, 10.272], [7.601, 5.665, 5.959], [6.919, 4.729, 8.713], [8.491, 0.582, 11.147], [5.517, 9.459, 12.334], [7.612, 5.646, 7.581], [2.1, 6.879, 8.871], [9.173, 5.46, 5.512], [4.861, 0.828, 17.223], [2.057, 3.175, 7.5], [10.387, 9.056, 5.919], [0.646, 9.56, 9.836], [5.102, 0.3, 5.905], [4.924, 5.346, 10.846], [5.566, 8.991, 8.255], [1.538, 4.469, 9.753], [1.726, 9.322, 10.988], [9.027, 5.336, 10.754], [7.103, 7.134, 5.422], [5.267, 1.538, 20.259], [1.957, 2.213, 5.086], [1.216, 8.003, 13.688], [1.336, 4.87, 5.602], [5.719, 9.621, 9.723], [6.072, 5.619, 9.751], [3.048, 1.401, 13.748], [8.797, 10.034, 12.367], [2.722, 1.969, 9.518], [6.898, 0.898, 11.2], [4.673, 4.57, 16.756], [8.068, 3.626, 13.359], [8.468, 0.887, 15.045], [1.426, 7.006, 22.419], [9.956, 6.402, 18.224], [8.043, 4.44, 19.499], [8.426, 5.64, 23.895], [10.176, 4.34, 23.524], [4.928, 1.756, 22.422], [4.928, 5.637, 23.891], [10.181, 5.339, 19.881], [8.452, 1.889, 20.34], [6.773, 1.209, 16.455], [0.651, 9.879, 17.116], [6.674, 9.589, 23.521], [6.679, 4.344, 23.522], [4.846, 6.801, 20.354], [3.339, 0.804, 19.594], [6.675, 8.117, 22.129], [0.102, 2.854, 13.71], [1.425, 1.755, 22.423], [1.336, 6.535, 20.317], [1.425, 8.446, 23.944], [8.424, 0.387, 23.899], [9.076, 8.213, 18.907], [6.789, 2.852, 19.334], [10.174, 9.591, 23.522], [3.177, 2.866, 22.138], [10.176, 2.867, 22.136], [8.423, 8.446, 23.941], [4.93, 3.197, 23.948], [3.331, 5.937, 15.62], [10.321, 1.17, 17.914], [6.986, 8.194, 18.72], [0.576, 4.602, 16.364], [4.923, 0.387, 23.894], [10.176, 8.116, 22.132], [3.176, 8.118, 22.132], [4.556, 9.637, 19.693], [8.426, 7.005, 22.417], [3.267, 4.554, 19.919], [1.424, 1.287, 20.327], [4.925, 7.005, 22.417], [3.177, 4.34, 23.524], [6.9, 9.617, 16.147], [1.427, 5.636, 23.892], [1.057, 3.996, 19.43], [6.564, 6.029, 19.712], [1.212, 0.789, 15.734], [9.522, 8.586, 16.941], [10.017, 0.646, 19.838], [7.141, 0.858, 18.439], [8.427, 3.198, 23.949], [5.67, 0.965, 14.76], [10.173, 5.588, 21.936], [6.279, 3.1, 17.329], [8.426, 1.754, 22.424], [3.312, 5.36, 18.196], [1.426, 3.194, 23.952], [3.169, 0.339, 21.938], [5.33, 4.234, 19.872], [3.176, 5.59, 21.938], [10.172, 0.338, 21.939], [10.301, 6.52, 16.168], [4.926, 8.445, 23.945], [6.673, 0.339, 21.938], [6.469, 10.14, 19.872], [2.724, 8.257, 14.31], [1.423, 0.386, 23.896], [6.678, 5.589, 21.934], [6.679, 2.868, 22.135], [3.175, 9.592, 23.522], [6.963, 9.817, 13.836], [8.504, 6.812, 20.336], [3.04, 7.869, 18.969], [6.597, 7.778, 14.255], [8.508, 9.716, 20.138], [2.089, 4.342, 14.124], [3.636, 0.604, 15.704], [4.256, 8.325, 16.456], [1.313, 8.179, 12.065], [6.561, 7.559, 16.438], [9.332, 1.862, 11.72], [5.934, 5.906, 17.802], [0.722, 6.555, 14.23], [10.291, 0.687, 13.964], [0.316, 9.327, 19.109], [8.468, 6.328, 15.581], [5.83, 5.178, 15.276], [1.644, 7.866, 16.66], [7.094, 5.558, 13.62], [3.254, 3.121, 16.159], [3.236, 2.742, 18.967], [1.403, 2.99, 17.455]]}, "structure_after_r2SCAN": {"cell_angstrom": [10.5, 10.5, 29.0], "elements": "O O O O O O O O O O Si O O Si O Si O Si Si Si O O Si O Si Si O O O O O O O O O Si Si Si Si O O O O Si Si Si Si O O O O O O Si O Si Si Si O Si Si O O O Si O O O O O O O Hf O O Hf O O O Hf Hf O Hf O Hf Hf Hf Hf O Hf O O Hf O O O Hf Hf Hf O O O O O O O O O O O O Hf Hf O Hf Hf O O O Hf O O Hf O O O O O Hf O O O O O O Hf O O Hf O O O O Hf Ce O Sr O O Sr Ce O O Ce O O O Ce O O O O Ce O O Ce", "tags": "0000001010011001100101110011100000010111111100110101001010111010101111111112112222111122112121221122222111122212112212111111212121221221221122221111111111111111111111", "positions_angstrom": [[5.554, 1.892, 6.025], [6.562, 4.452, 5.516], [10.26, 9.547, 7.462], [0.335, 1.472, 8.581], [4.855, 10.169, 7.389], [3.696, 0.195, 5.048], [10.201, 6.163, 10.122], [0.95, 10.071, 5.135], [1.961, 0.155, 11.889], [6.982, 8.707, 7.49], [5.445, 3.518, 6.319], [0.688, 8.855, 14.615], [4.436, 0.923, 11.276], [2.313, 3.588, 5.952], [0.058, 5.784, 7.728], [3.491, 7.456, 9.48], [4.151, 4.042, 10.14], [0.138, 5.9, 6.113], [1.889, 1.726, 8.184], [3.338, 6.936, 15.726], [4.656, 7.613, 8.294], [3.101, 8.887, 10.17], [9.568, 2.925, 12.532], [8.22, 4.235, 9.603], [2.177, 0.62, 5.508], [10.296, 10.442, 8.79], [5.316, 4.937, 12.333], [2.53, 2.806, 11.759], [10.037, 4.075, 11.526], [8.821, 9.131, 5.431], [3.919, 3.954, 5.861], [5.776, 3.847, 7.909], [0.394, 7.495, 5.763], [2.238, 0.575, 7.117], [6.264, 9.827, 5.249], [5.614, 10.318, 11.156], [7.304, 8.705, 5.876], [3.124, 1.297, 12.136], [0.9, 5.774, 9.114], [2.736, 9.971, 17.685], [8.87, 0.033, 9.586], [8.147, 5.908, 11.75], [3.956, 6.569, 10.734], [2.718, 3.381, 10.236], [7.601, 5.665, 5.959], [6.919, 4.729, 8.713], [8.602, 0.289, 11.174], [5.495, 9.267, 12.36], [7.612, 5.646, 7.581], [2.114, 6.832, 8.886], [9.173, 5.46, 5.512], [5.09, 0.34, 17.234], [2.057, 3.175, 7.5], [10.387, 9.056, 5.919], [0.684, 9.612, 9.888], [5.102, 0.3, 5.905], [4.94, 5.284, 10.836], [5.566, 8.991, 8.255], [1.576, 4.405, 9.727], [1.774, 9.275, 11.02], [9.086, 5.132, 10.724], [7.103, 7.134, 5.422], [5.669, 0.872, 20.19], [1.957, 2.213, 5.086], [1.486, 7.712, 13.744], [1.336, 4.87, 5.602], [5.772, 9.567, 9.734], [6.113, 5.614, 9.78], [3.288, 1.406, 13.707], [8.982, 9.694, 12.328], [2.766, 1.916, 9.491], [7.027, 0.622, 11.376], [4.999, 4.015, 16.773], [8.167, 3.217, 13.221], [8.701, 0.475, 15.02], [1.829, 6.281, 22.361], [10.326, 5.799, 18.147], [8.436, 3.792, 19.438], [8.829, 4.915, 23.837], [10.579, 3.616, 23.466], [5.332, 1.032, 22.364], [5.332, 4.912, 23.833], [10.533, 4.717, 19.814], [8.837, 1.196, 20.279], [7.033, 0.666, 16.441], [0.936, 9.333, 16.893], [7.077, 8.864, 23.463], [7.082, 3.619, 23.464], [5.214, 6.108, 20.292], [3.774, 0.21, 19.33], [7.078, 7.392, 22.071], [0.232, 2.572, 13.619], [1.828, 1.03, 22.365], [1.741, 5.829, 20.249], [1.828, 7.721, 23.886], [8.827, -0.337, 23.84], [9.452, 7.591, 18.811], [7.186, 2.202, 19.318], [10.577, 8.866, 23.464], [3.58, 2.141, 22.08], [10.579, 2.142, 22.078], [8.826, 7.721, 23.883], [5.333, 2.472, 23.89], [3.533, 5.351, 15.582], [10.612, 0.575, 17.845], [7.359, 7.568, 18.658], [0.841, 4.039, 16.256], [5.326, -0.338, 23.836], [10.579, 7.392, 22.074], [3.579, 7.393, 22.074], [4.936, 9.018, 19.498], [8.829, 6.28, 22.359], [3.702, 3.949, 19.891], [1.867, 0.57, 20.208], [5.328, 6.28, 22.359], [3.58, 3.616, 23.466], [7.122, 9.12, 16.012], [1.83, 4.911, 23.834], [1.295, 3.298, 19.317], [6.96, 5.385, 19.663], [1.422, 0.563, 15.661], [9.783, 7.974, 16.833], [10.442, -0.03, 19.774], [7.48, 0.236, 18.365], [8.83, 2.473, 23.89], [5.895, 0.538, 14.732], [10.576, 4.863, 21.878], [6.607, 2.529, 17.309], [8.829, 1.029, 22.366], [3.686, 4.8, 18.184], [1.828, 2.47, 23.894], [3.572, -0.386, 21.879], [5.725, 3.584, 19.824], [3.579, 4.865, 21.88], [10.575, -0.386, 21.881], [10.545, 5.953, 16.091], [5.329, 7.72, 23.887], [7.076, -0.386, 21.88], [6.856, 9.49, 19.81], [3.046, 7.744, 14.286], [1.826, -0.339, 23.838], [7.081, 4.864, 21.876], [7.082, 2.143, 22.077], [3.578, 8.867, 23.464], [7.119, 9.332, 13.767], [8.903, 6.172, 20.268], [3.363, 7.241, 18.911], [6.819, 7.305, 14.173], [8.9, 9.073, 20.055], [2.353, 3.874, 14.119], [3.888, 0.329, 15.601], [4.612, 7.582, 16.48], [1.414, 8.152, 12.153], [6.866, 6.998, 16.416], [9.532, 1.526, 11.668], [6.331, 5.287, 17.772], [0.894, 6.258, 14.154], [10.489, 0.412, 13.935], [0.683, 8.713, 18.906], [8.699, 5.768, 15.516], [6.038, 4.75, 15.281], [1.953, 7.319, 16.607], [7.179, 5.133, 13.536], [3.567, 2.555, 16.175], [3.591, 2.183, 18.905], [1.621, 2.388, 17.405]]}, "run_times": ["melt and quench of 2 cells with the learned potential PET-MAD, 64 runs (166 atoms): 2,033 to 5,588 s each on 4 vCPUs (AMD EPYC, Intel Xeon).", "r²SCAN relaxation, 128 runs (166 atoms): 487 to 14,001 s each on 16 vCPUs (AMD EPYC, Intel Xeon).", "HSE06 single point, 4 runs (166 atoms): 531 to 1,068 s each on 16 vCPUs (AMD EPYC, Intel Xeon)."]}